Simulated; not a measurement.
{"formula": "NbV2Sb", "space_group": "P4_2/mmc", "property": "relaxed structure and formation energy", "method": {"name": "r²SCAN", "program": "dft", "known_error": "On magnetic metals in our tests, it missed measured formation enthalpies by 0.08 eV per atom and volumes by 2% on average. Its competing phases and elements may have used any of our builds. Put on one zero, their energies agreed within 0.13 meV per atom in nine of ten, but about one magnetic run in fifty ended in another state."}, "notes": ["A learned potential took the relaxation's first steps, and DFT finished it. No distortion of lower symmetry was looked for, except any that an order of spins or orbitals brings, so the crystal may be unstable against one.", "The values with spin–orbit coupling rest on a further run, with no atom moved and the spins started along c. All the others leave it out.", "The hull is built from a list of measured and predicted phases of these elements, in the same method. Most of those were relaxed by a learned potential and then loosely by DFT, which in a few left the potential's cell as it was.", "In our tests the cohesive energies of 22 transition metals missed by 0.4 eV per atom on average, and a compound carries its elements' errors in proportion.", "The states at the Fermi level are averaged over about 0.1 eV.", "The formation energy is relative to bcc Nb, bcc V and rhombohedral Sb.", "Our list of phases has no other structure of this formula, so none was compared."], "caution": "Some of these results are doubtful; see the notes after them.", "structure": {"cell": {"a": 5.032, "c": 5.135}, "sites": [["Nb", "2e", 0, 0, 0.25], ["V", "4k", 0.2461, 0.5, 0.5], ["Sb", "2c", 0, 0.5, 0]], "relaxed_in": "r²SCAN", "before_relaxation": {"source": "a calculated one from the Open Quantum Materials Database", "space_group": "P4_2/mmc", "cell": {"a": 5.025, "c": 5.179}, "sites": [["Nb", "2e", 0, 0, 0.25], ["V", "4k", 0.2461, 0.5, 0.5], ["Sb", "2c", 0, 0.5, 0]]}}, "values": {"formation_energy_eV_per_atom": -0.235, "energy_above_hull_meV_per_atom": 72, "cohesive_energy_eV_per_atom": 4.81, "band_gap_eV": 0.0, "states_at_fermi_level_per_eV_per_atom": 0.34, "unenhanced_sommerfeld_coefficient_mJ_per_K2_per_mol_of_atoms": 0.8, "density_g_per_cm3": 8.09, "volume_Å3_per_atom": 16.25, "magnetic_order": "antiferromagnetic", "kind_of_order_is_decided_in_this_method": false, "net_moment_μB_per_formula_unit": 0.0, "formation_energy_with_spin_orbit_eV_per_atom": -0.233, "band_gap_with_spin_orbit_eV": 0.0, "states_at_fermi_level_with_spin_orbit_per_eV_per_atom": 0.34, "dimensions_of_bonding": 3, "is_polar": false, "nearest_neighbours_Å": {"V–V": 2.48, "Nb–Nb": 2.57, "V–Sb": 2.82}, "neighbours": {"Nb": "2 Nb at 2.57 Å, 4 Sb at 2.82 Å and 8 V at 3.08 Å", "V": "6 V (1 at 2.48, 1 at 2.55 and 4 at 3.14 Å), 4 Sb (2 at 2.82 and 2 at 2.85 Å) and 4 Nb at 3.08 Å", "Sb": "8 V (4 at 2.82 and 4 at 2.85 Å) and 4 Nb at 2.82 Å [icosahedron]"}, "lowest_mixture_of_other_formulas": [{"formula": "V3Sb", "space_group": "Pm-3n", "share_of_atoms": 0.667, "formation_energy_eV_per_atom": -0.278, "structure_is_from": "the Materials Project"}, {"formula": "Nb3Sb", "space_group": "Pm-3n", "share_of_atoms": 0.333, "formation_energy_eV_per_atom": -0.364, "structure_is_from": "the Materials Project"}], "energy_above_that_mixture_meV_per_atom": 72}, "notes_on_the_results": {"notes": ["The magnetic order is undecided, since the lowest states are too close to rank with confidence. DFT often gives a metal weak moments that the real one lacks, so this one's may not be real."]}, "run_times": {"relaxation_and_ground_state": ["The learned potential PET-OMat, first guess at the structure, which DFT may not use (8 atoms): 12 s on 4 vCPUs (AMD EPYC).", "r²SCAN single point, 12 runs: from 7 s (8 atoms, 5×5×5 k-mesh, spin-polarised) to 40 s (8 atoms, 320 k-points, spin-polarised, light settings) on 4 vCPUs, summing to 3.1 min.", "r²SCAN single point, 6 runs (spin-polarised): from 9 s (16 atoms, 200 k-points, light settings) to 46 s (16 atoms, 196 k-points, light settings) on 16 vCPUs, summing to 2.1 min.", "r²SCAN relaxation, 2 runs (8 atoms, 288 k-points): 13 s (5 steps) and 15 s (8 steps) on 4 vCPUs (Intel Xeon).", "r²SCAN relaxation (8 atoms, 288 k-points, spin-polarised, 5 steps): 29 s on 16 vCPUs (Intel Xeon).", "r²SCAN single point with band energies (8 atoms, 700 k-points, bands at 272 k-points, spin-polarised): 50 s on 16 vCPUs (Intel Xeon).", "r²SCAN single point with density of states (8 atoms, 128 k-points, 1,024-point k-mesh for the density of states, spin-polarised): 23 s on 16 vCPUs (Intel Xeon).", "r²SCAN+SOC single point with density of states (8 atoms, 128 k-points, 1,024-point k-mesh for the density of states): 44 s on 16 vCPUs (Intel Xeon).", "Together these used 88 vCPU-minutes."]}}